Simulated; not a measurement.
{"title": "A matched pair for the selective deposition of HfO₂: HfCl₄, with no inhibitor, on Cu(111) and on fluorinated SiO₂", "precursor": "HfCl₄ [hafnium tetrachloride]", "series": ["Selective deposition: each precursor, with no inhibitor, on two surfaces. The first is bare Cu(111), and the second is amorphous SiO₂ with 4.1 F per nm²", "Selective deposition: HfCl₄ [hafnium tetrachloride], with no inhibitor, on two surfaces. The first is bare Cu(111), and the second is each member in turn"], "method": "Plane-wave PAW DFT, on periodic slabs. Learned potentials quenched any glass and proposed the poses and paths, and r²SCAN+rVV10 refined the lowest, so it gives the structures, bond lengths and charges. The other functionals' energies are single points on those structures, with hybrids only where the slab has a gap. A lower pose or path may exist, and only a few sorts of first reaction were searched.", "known_errors": "Such calculations failed our test of whether they predict a measured selectivity. A kinetic rule, which we fixed beforehand, turned their energies into a call of growth on one surface, on the other, or with no selectivity. It was right for 22 of 50 published cases (44%), where always saying “no selectivity” is right for 25. Of the 25 selective cases it got 6 and had 3 backwards, and it called 9 of the other 25 selective. Where all the functionals agreed it was right for 19 of 38. On 24 further cases it got 11, as does that same guess. This tests the slabs, the energies and that rule together, and says nothing of any one energy's accuracy. The simpler comparisons of rates that are given here weren't tested themselves, and neither they nor the methods' agreement should be read as a forecast of whether or where a film grows. Each surface is one small, ideal patch, which is taken to stay as it is. A rate is that of the most reactive site that was found, however scarce, so a face with few such sites can seem as reactive as one with many. Steps, grain boundaries, dirt, later reactions, the precursor's decomposition in the gas and the growth of nuclei are left out, so a ratio of first steps' rates isn't a film's selectivity. This method's transition states missed our check against measurements: r²SCAN+rVV10 put 18 of 19, mostly of small molecules on silicon and metals, lower against the gas than experiments do, and was off by 0.38 eV on average (76% of their mean size, or 3.7 decades in a rate at 250 °C), and rev-vdW-DF2 by 0.30 eV (59%). A second check judged r²SCAN+rVV10's mean errors by pass marks that we fixed beforehand. Its measurements are mostly of small molecules, and its desorptions mostly of weakly bound ones, near 200 K. The 55 free-energy barriers to desorption from metals were 22% off, mostly too high, which passes, but is no better than guessing one value for all (rev-vdW-DF2 was 30% off, mostly too low, and misses). Without Au and Ag r²SCAN+rVV10's error is 32%, which would miss. The 31 on bare oxides and graphite were 18% off, which passes (rev-vdW-DF2 was 29% off, and misses). The 20 prefactors of desorption were 1.5 decades off, mostly too high, which only just passes, but is no better than guessing one value for all. The 16 free-energy barriers to a first reaction on metals were 26% off, mostly too low, which misses (rev-vdW-DF2 was 26% off, mostly too low, and misses). The 14 free-energy barriers to a layer's decomposition on metals were 51% off, mostly too high, which misses, and is no better than guessing one value for all (rev-vdW-DF2 was 50% off, and misses). The worst was four times too high, in a perfect layer that left its fragments no free site, and 3 more layers gave no value. The 10 chances that a precursor reacts at a collision were 4.2 decades off, too high in 8, which misses, and is no better than guessing one value for all (rev-vdW-DF2 was 4.0 decades off, too high in 8, and misses). About half of those references are our estimates from the dose that saturates a face, whereas the calculation is for its best site. The 12 chances that H₂ or CH₄ reacts at a collision with a metal were 1.6 decades off, too high in 12, which passes (rev-vdW-DF2 was 1.0 decades off, too high in 10, and passes). The 43 full layers' densities were 27% off, which misses. On metals the outcome was right for 42 of 43 molecules that react on heating, and 18 of 27 that leave whole, which misses. Another 5 of its slowest cases hadn't ended. No rate was checked for a precursor of Mo, Ru or Hf, on a native oxide, or for any precursor on a layer. The fluorinated SiO₂ slab isn't in its lowest form. The values here count from the slab as it was prepared, unless they say otherwise.", "definitions": "Energies are electronic ones, in eV, with no zero-point term. A binding energy, a top and a reaction energy count from the surface and the molecule apart, and are negative where they lie lower. A reaction's top is its highest saddle, or what stands in for one, and its products may lie higher still. Its barrier is that top above the whole molecule's bound state, as it's given. No barrier was searched between that state and the gas or a path's start, so the desorption barrier is taken as the binding's size. A reaction's values are those of the site where its path was followed, and its product may lie lower at another. A table of the fastest reaction's rates takes each method's own fastest at each temperature. A star marks what is bound to the surface, and ·H a molecule or ligand that has taken up a hydrogen.", "rates": {"about": "Rates are by transition-state theory, from each named method's energies on r²SCAN+rVV10's structures, with a value for each temperature. The spread is the range of the methods' logarithms. rev-vdW-DF2 and optB88-vdW are close kin, so their agreement shows little. Gases are ideal, with their translation, rigid rotation, symmetry number and spin. Calculated vibrations are r²SCAN+rVV10's harmonic ones, of the whole molecule and of the surface's light atoms that it engages. A small imaginary one counts as real, and any under 50 cm⁻¹ is raised to that. Estimated vibrations come from a rule of ours, which turns a gas's rigid motions into soft vibrations and is fitted to calculated ones, so their prefactors are only typical ones. On 919 calculated states, most of them outside that fit, it misses the free energy's thermal part by 12% on average (about 13-fold in a rate at 280 °C), and by far more with bulky ligands, so it's shifted to match a like calculated state where there is one. Every site is taken to cover 0.2 nm², to match the calculated one, to ignore its neighbours and to trap each molecule that strikes it while it's empty. Desorption follows from that by detailed balance. “At once” marks a constant over kT/h, about 10¹³ s⁻¹, where this theory fails and no spread is given. A reaction's rate is how fast an unreacted site is converted for good, if that were its only reaction. A product can fall back until its by-product leaves, or until a further step uses it up, which is assumed to take a second. Only the time that a site spends unreacted is counted, so a rate can exceed that step's. The rate includes the wait for a molecule, so it can't exceed the collisions, and methods that all reach that limit may still differ on the barrier. Tunnelling, other conformers and a weakly bound molecule's free gliding are left out, so the spread isn't the whole error. These are single steps on an ideal face, and not rates of growth.", "celsius": [150, 250, 350], "pressures_Pa": {"precursor": 10}}, "surfaces": {"Cu(111)": {"is": "bare Cu(111)", "work_function_eV": {"r²SCAN+rVV10": 4.93}}, "fluorinated SiO₂": {"is": "amorphous SiO₂ with 4.1 F per nm²", "note": "This is one patch of 1.5 nm² of one glass, whose sites differ from each other and from other patches'. It has strained small rings, and hollows about 5 Å deep. Its highest filled level lies at its back.", "slab's_band_edges_from_the_vacuum_eV": {"r²SCAN+rVV10": {"highest_filled": -8.84, "lowest_empty": -2.34}, "HSE06-D3(BJ)": {"highest_filled": -9.82, "lowest_empty": -2.16}}}}, "precursor_on_the_clean_surfaces": {"Cu(111)": {"cell": "0.88 nm², 64 atoms before the gas, 4×4 k-points and 510 eV", "whole_molecule": {"held_by": "4 bonds between its Hf and the face's Cu and 3 bonds between its Cl and the face's Cu", "shortest_distances_Å": {"its Hf to the face's Cu": 2.51, "its Cl to the face's Cu": 2.43}, "its_most_stretched_bond": "Hf–Cl, by 8%", "bader_charge_of_the_bound_molecule_e": -0.3, "binding_energy_eV": {"r²SCAN+rVV10": -1.24, "rev-vdW-DF2": -0.72, "optB88-vdW": -0.78, "spread": "0.52 eV (42%)"}, "vibrations": "calculated", "desorption": {"log10_prefactor_per_second_at_250_C": 16.5, "log10_rate_constant_per_second": {"r²SCAN+rVV10": [3.0, 5.6, 7.4], "rev-vdW-DF2": [9.2, 10.6, 11.6], "optB88-vdW": [8.5, 10.1, 11.1], "spread": [6.2, 5.0, 4.2]}}}, "fastest_reaction_by_r²SCAN+rVV10_at_250_C": {"equation": "HfCl₄ → HfCl₃* + Cl*", "doubts": ["Some of these results are doubtful; see the notes after them."], "sort": "scission of its Hf–Cl bond", "lengths_at_its_top_Å": {"Hf–Cl, parting": 2.95}, "bader_charge_of_the_gas's_atoms_at_its_end_e": -0.21, "barrier_eV": {"r²SCAN+rVV10": 0.13, "rev-vdW-DF2": 0.08, "optB88-vdW": 0.08, "spread": "0.05 eV (38%)"}, "top_eV": {"r²SCAN+rVV10": -1.11, "rev-vdW-DF2": -0.64, "optB88-vdW": -0.7, "spread": "0.47 eV (42%)"}, "reaction_energy_eV": {"r²SCAN+rVV10": -1.19, "rev-vdW-DF2": -0.71, "optB88-vdW": -0.77, "spread": "0.48 eV (40%)"}, "vibrations": "calculated", "log10_prefactor_per_second_at_250_C": 12.8, "notes_on_the_results": {"doubts": ["By r²SCAN+rVV10 at 250 °C its product mostly falls back, so its rate rests on the assumed further step, and would be higher if that is quicker, as when its parts move apart on the metal or one of them desorbs."]}}, "log10_rate_of_the_fastest_reaction_per_site_per_second": {"r²SCAN+rVV10": [0.0, -1.4, -3.1], "rev-vdW-DF2": [-4.6, -6.1, -7.0], "optB88-vdW": [-3.9, -5.5, -6.5], "spread": [4.6, 4.7, 3.9]}}, "fluorinated SiO₂": {"cell": "1.45 nm², 95 atoms before the gas, 1×1 k-points and 570 eV", "whole_molecule": {"held_by": "1 bond between its Hf and the face's F", "shortest_distances_Å": {"its Hf to the face's F": 2.68}, "bader_charge_of_the_bound_molecule_e": 0.04, "binding_energy_eV": {"r²SCAN+rVV10": -0.62, "rev-vdW-DF2": -0.45, "optB88-vdW": -0.72, "HSE06-D3(BJ)": -0.74, "ωB97M-V": -0.67, "spread": "0.29 eV (47%)"}, "vibrations": "calculated", "desorption": {"log10_prefactor_per_second_at_250_C": 16.4, "log10_rate_constant_per_second": {"r²SCAN+rVV10": [10.3, 11.5, 12.3], "rev-vdW-DF2": [12.4, "at once", "at once"], "optB88-vdW": [9.2, 10.6, 11.5], "HSE06-D3(BJ)": [8.8, 10.3, 11.3], "ωB97M-V": [9.8, 11.1, 11.9], "spread": [3.6, null, null]}}}, "fastest_reaction_by_r²SCAN+rVV10_at_250_C": {"equation": "F* + HfCl₄ → Cl* + HfFCl₃", "doubts": ["Some of these results are doubtful; see the notes after them."], "sort": "a swap of its Cl for the face's F", "lengths_at_its_top_Å": {"F–Si, parting": 1.94, "Hf–F, forming": 2.03, "Cl–Si, forming": 2.16}, "barrier_eV": {"r²SCAN+rVV10": 0.93, "rev-vdW-DF2": 0.91, "optB88-vdW": 0.95, "HSE06-D3(BJ)": 1.0, "ωB97M-V": 0.92, "spread": "0.09 eV (10%)"}, "top_eV": {"r²SCAN+rVV10": 0.31, "rev-vdW-DF2": 0.47, "optB88-vdW": 0.24, "HSE06-D3(BJ)": 0.25, "ωB97M-V": 0.26, "spread": "0.23 eV (74%)"}, "reaction_energy_with_the_by_product_in_the_gas_eV": {"r²SCAN+rVV10": 0.36, "rev-vdW-DF2": 0.28, "optB88-vdW": 0.28, "HSE06-D3(BJ)": 0.31, "ωB97M-V": 0.32, "spread": "0.08 eV (22%)"}, "desorption_barrier_of_the_by_product_eV": {"r²SCAN+rVV10": 0.39, "rev-vdW-DF2": 0.25, "optB88-vdW": 0.47, "HSE06-D3(BJ)": 0.49, "ωB97M-V": 0.42, "spread": "0.24 eV (62%)"}, "vibrations": "calculated and estimated", "log10_prefactor_per_second_at_250_C": 12.2, "notes_on_the_results": {"doubts": ["Its top has no imaginary vibration among the atoms that were moved, so it's very flat, or needs more of the face to move."]}}, "log10_rate_of_the_fastest_reaction_per_site_per_second": {"r²SCAN+rVV10": [-5.5, -4.6, -3.8], "rev-vdW-DF2": [-7.4, -6.1, -5.1], "optB88-vdW": [-4.7, -3.9, -3.3], "HSE06-D3(BJ)": [-4.9, -4.0, -3.4], "ωB97M-V": [-4.9, -4.1, -3.4], "spread": [2.7, 2.2, 1.8]}, "other_reactions": [{"equation": "HfCl₄ → HfCl₃* + Cl*, opening one of the face's Si–O bonds", "r²SCAN+rVV10": {"top_eV": 0.52, "reaction_energy_eV": -0.57}, "notes_on_the_results": {"doubts": ["At 250 °C its product mostly falls back."]}}]}}, "comparison": {"about": "These are calculated steps on ideal slabs, and no forecast of whether or where a film grows, even where the methods agree. A rule that we built on such steps called 22 of 50 published cases of selective deposition rightly (44%), where always saying “no selectivity” gets 25. What follows comes from the same states as the rates above. The precursor's uptake is how often an empty site gains it for at least a second. Where the bound molecule stays that long, every collision is assumed to count, less any that a calculated saddle before that state turns back. Otherwise it's the collisions times the chance of its likeliest reaction that leaves its central atom there. It has a range where a product can fall back or carry that atom off, or where the whole molecule, if it ignored its neighbours, would fill most sites but leaves within a second, as the further step that uses that state up takes a second or no time. Where r²SCAN+rVV10 has a by-product leave within that second, its calculated exit is the further step, and gives no range.", "log10_of_the_precursor's_uptake_on_Cu(111)_over_that_on_fluorinated SiO₂": {"r²SCAN+rVV10": ["6.7 to 12.4", "3.1 to 12.9", "0.7 to 13.6"], "rev-vdW-DF2": ["2.8 to 13.8", "0.0 to 13.7", "-1.9 to 14.2"], "optB88-vdW": ["0.8 to 11.6", "-1.6 to 11.4", "-3.2 to 12.3"], "spread": [5.9, 4.7, 3.9]}, "at_250_C": "By r²SCAN+rVV10, on Cu(111) the precursor is taken up by reacting (HfCl₄ → HfCl₃* + Cl*), at about 10^-1 s⁻¹, or at about 10^4 s⁻¹ if that product, which can fall back, is used up at once. On fluorinated SiO₂ the precursor is taken up by reacting (HfCl₄ → HfCl₃* + Cl*, opening one of the face's Si–O bonds), at about 10^-9 s⁻¹, or at about 10^-5 s⁻¹ if the product of another path (F* + HfCl₄ → Cl* + HfFCl₃), which can fall back or desorb, is used up at once. Its calculated uptake is at least tenfold faster on Cu(111) by r²SCAN+rVV10, but left undecided between the two by rev-vdW-DF2 and optB88-vdW."}, "run_times": {"about": "Measured hours of all the calculations that this pair draws on, most of which other records share. A card is a GPU.", "programs": ["dft", "dft", "PET-MAD-S 1.6.0", "simple-dftd3 1.7"], "r²SCAN+rVV10": {"core_hours": 99.81}, "rev-vdW-DF2": {"core_hours": 11.28}, "optB88-vdW": {"core_hours": 11.36}, "HSE06-D3(BJ)": {"core_hours": 11.8}, "ωB97M-V": {"core_hours": 41.61, "card_hours": 0.01}, "searches, and other runs": {"core_hours": 49.78, "card_hours": 0.05}}}